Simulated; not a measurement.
{"formula": "Bi2ZnO4", "space_group": "C2/m", "property": "electric field gradients and quadrupole couplings", "method": {"name": "r²SCAN", "program": "dft", "known_error": "In our tests on 74 crystals, 83 quadrupole couplings of various elements lay typically 10% from the measured ones, and within 25% four times in five, though small ones can be far off."}, "notes": ["The gradients are for atoms at rest. Vzz is the tensor's principal value of largest size. A coupling is the size of eQVzz/h, for the isotope's tabulated quadrupole moment Q (Stone, IAEA, INDC(NDS)-0833, 2021, and for Bi arXiv:2503.19488). A site's number counts its element's sites in the structure's order. The gradients are calculated with harder PAW data than usual, which can change the gradients at elements other than Bi by about a tenth.", "Spin–orbit coupling is left out, which can move the gradients at and beside Bi. In our tests it moved some heavy elements' by next to nothing, and Bi's in Bi₂Se₃ by over half.", "The remaining notes are on the crystal's structure and ground state.", "The gap of an oxide of Zn, Cd, In or tetravalent Sn in r²SCAN is often half the real one."], "caution": "The crystal's structure or ground state is in some doubt; see the notes after the results.", "structure": {"cell": {"a": 10.321, "b": 3.416, "c": 6.657, "beta": 116.09}, "sites": [["Bi", "4i", 0.2024, 0, 0.7278], ["Zn", "2a", 0, 0, 0], ["O", "4i", 0.1691, 0, 0.2997], ["O", "4i", 0.376, 0, 0.0575]], "relaxed_in": "r²SCAN", "starting_structure": "a calculated one from the Alexandria database"}, "values": {"sites": {"Bi": {"Vzz_1e21_V_per_m2": -61.4, "asymmetry": 0.36, "Vzz_axis": "at 21° to its shortest bond (to O)", "isotope": "209Bi", "quadrupole_coupling_size_MHz": 626, "highest_NQR_line_MHz": 103}, "Zn": {"Vzz_1e21_V_per_m2": -9.36, "asymmetry": 0.49, "isotope": "67Zn", "quadrupole_coupling_size_MHz": 27.6, "highest_NQR_line_MHz": 7.94}, "O1": {"Vzz_1e21_V_per_m2": -4.04, "asymmetry": 0.28, "isotope": "17O", "quadrupole_coupling_size_MHz": 2.5, "highest_NQR_line_MHz": 0.738}, "O2": {"Vzz_1e21_V_per_m2": 4.05, "asymmetry": 0.36, "isotope": "17O", "quadrupole_coupling_size_MHz": 2.51, "highest_NQR_line_MHz": 0.733}}}, "ground_state": {"method": "r²SCAN", "program": "dft", "energy_above_hull_meV_per_atom": 61, "magnetic_order": "none"}, "notes_on_the_results": {"notes": ["By Löwdin's projections, Bi's p orbital along the axis of Vzz holds 0.72 electrons, and the two across it 0.54 each on average. These counts move charge from anions to cations, so they compare only between sites with like neighbours, and to about 0.03 electron. In our tests an imbalance of under 0.2 electron followed the gradient poorly.", "The remaining notes are on the crystal's structure and ground state.", "The crystal's relaxation moved far from the starting structure.", "The crystal's relaxation began in space group C2/c with 14 atoms in the primitive cell, and ended within 0.03 Å of the higher symmetry of space group C2/m.", "Another structure of this formula, one built by analogy with a form of ZnSb₂O₄, in space group P4_2/mbc, lies 12 meV per atom below the crystal."]}, "run_times": {"this_property": ["r²SCAN single point with electric field gradients (7 atoms, 432 k-points, 800 eV cutoff): 21 s on 4 vCPUs (AMD EPYC).", "r²SCAN single point (7 atoms, 432 k-points): 13 s on 4 vCPUs (AMD EPYC).", "Together these used 2.3 vCPU-minutes."]}}